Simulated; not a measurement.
{"material": "amorphous Ge₄₈Se₄₀Te₁₂", "nominal_atomic_percent": {"Ge": 48.0, "Se": 40.0, "Te": 12.0}, "how_its_cells_were_made": "A learned potential (a NEP) cooled 6 melts of about 100 atoms (starting temperature 1200 K) at 0.7 K/ps, under 0.3 GPa, and another, PET-MAD, annealed them. VASP, in r²SCAN+rVV10 without spin, then relaxed each glass's atoms and volume at 0 K. The melts were cooled under a load, which was chosen to bring six trial glasses near their measured densities. So fast a quench leaves more disorder than a real glass has, and the composition may really crystallise or unmix.", "cells": 6, "density": {"method": "The volume that VASP's r²SCAN+rVV10 gave after the learned potential's quench.", "known_error": "It was about 4% under the measured density in 32 chalcogenide glasses and films.", "g_per_cm3": 4.89}, "thermal_conductivity": {"method": "Calculated by the harmonic theory of Allen and Feldman, in r²SCAN+rVV10 without spin, by our plane-wave PAW DFT code. That relaxed each cell's atoms again at its volume, to 0.003 eV/Å, and found its force constants by perturbation theory, at 300 eV and Γ. They were interpolated to 4×4×4 wavevectors, with the long-ranged forces of the Born charges. Those forces are left out in cell 3, where the filled and empty levels at that k-point, which may be a defect's, lie within 0.5 eV, and the levels there are smeared by 0.05 eV. A mode's diffusivity sums its couplings to the others by the heat flux, and we gave that sum's delta function a Gaussian's standard deviation of 0.39 to 0.4 meV, which is four spacings of the lower half of the modes. The modes have Bose–Einstein statistics, and the structure is frozen at every temperature. Anharmonicity, the long free paths of sound waves, any electrons' heat and a film's interfaces are left out.", "known_error": "It usually reads low, and it failed its check on changes. For about 35 chalcogenide glasses and films at room temperature, it gave a median of about 0.75 of the measured value, and 0.6 to 1.15 for eight in ten. Most bulk selenides read about 0.7, as did Ge₂Sb₂Te₅, the best-measured film, while one laboratory's films and two Te-rich glasses mostly read high. It followed the changes among bulk Ge–Ga–Se glasses, but among like tellurides it did worse than assuming none. Other temperatures are unchecked, and many such glasses soften or crystallise below 600 K.", "numerical_tests": "In tests on about ten chalcogenide cells, another k-point moved the value at 300 K by up to 4%, and the recommended 500 eV by about 1% at most. Leaving out the Born charges' forces lowered it by 2 to 6%. VASP's force constants, with our own sum, gave 7% more in one cell. Twice the atoms moved GeSe₂'s by −1 ± 3%.", "cautions": ["Some of these results are doubtful; see the notes after them."], "at_300_k_w_per_m_k": 0.188, "its_standard_error_over_the_cells": 0.006, "by_cell_at_300_k_w_per_m_k": {"1": 0.188, "2": 0.195, "3": 0.204, "4": 0.179, "5": 0.196, "6": 0.164}, "thermal_diffusivity_at_300_k_mm2_per_s": 0.132, "by_temperature_w_per_m_k": {"100 K": 0.168, "150 K": 0.179, "200 K": 0.184, "250 K": 0.186, "300 K": 0.188, "400 K": 0.189, "500 K": 0.19, "600 K": 0.19}, "notes_on_the_results": {"cautions": ["In cell 1, some interpolated modes away from Γ are imaginary, and are left out.", "In cell 1, halving or doubling the Gaussian changes the value at 100 K by 12%."]}}, "minimum_thermal_conductivity": {"method": "Cahill and Pohl's formula, for comparison, with the speeds of sound from Voigt's averages of VASP's r²SCAN+rVV10 elastic constants. For those a learned potential proposed how the ions follow a strain.", "known_error": "It reads high. For about 35 chalcogenides, the value at 300 K was a median 1.3 times the measured one, and 1.1 to 2.1 for eight in ten. Such cells' Young's moduli average about 14% under the measured ones, so the speeds are probably a little low.", "longitudinal_and_transverse_speeds_km_per_s": [2.69, 1.48], "at_300_k_w_per_m_k": 0.34, "at_high_temperature_w_per_m_k": 0.34}, "thermodynamics": {"method": "Our harmonic sums over the same r²SCAN+rVV10 modes of our DFT code, at constant volume.", "known_error": "They weren't checked against measurements. They leave out anharmonicity, expansion, the glass transition and the configurational entropy.", "heat_capacity_j_per_g_k": {"100 K": 0.22, "150 K": 0.259, "200 K": 0.277, "250 K": 0.286, "300 K": 0.292, "400 K": 0.297, "500 K": 0.3, "600 K": 0.302}, "vibrational_entropy_at_300_k_j_per_k_and_mole_of_atoms": 41.4, "zero_point_energy_mev_per_atom": 25.1}, "vibrations": {"method": "Our sums over the same harmonic r²SCAN+rVV10 modes and Allen–Feldman diffusivities of our DFT code, with the cells pooled. A participation ratio is 1 where all atoms share a mode's energy equally.", "known_error": "They weren't checked against measurements. In four cells of various glasses, VASP's wavenumbers agreed within about 5 cm⁻¹ (root mean square). So small a cell describes the lowest band poorly, and overstates a localised mode's participation ratio.", "columns": ["per cent of the modes", "their mean diffusivity in mm²/s", "per cent of the conductivity at 300 K", "their mean participation ratio at Γ", "per cent of the infrared intensity at Γ, by the Born charges of cells 1, 2, 4, 5 and 6"], "by_wavenumber_per_cm": {"0 to 20": [1.4, 0.691, 7.8, 0.31, 0.1], "20 to 40": [7.2, 0.344, 19.6, 0.46, 1.8], "40 to 60": [10.8, 0.241, 20.6, 0.47, 3.6], "60 to 80": [11.9, 0.187, 17.4, 0.49, 4.5], "80 to 100": [11.2, 0.143, 12.5, 0.47, 6.3], "100 to 120": [7.7, 0.106, 6.3, 0.39, 6.2], "120 to 140": [5.6, 0.067, 2.9, 0.25, 8.8], "140 to 160": [6.0, 0.061, 2.8, 0.22, 10.3], "160 to 180": [6.5, 0.049, 2.4, 0.21, 10.7], "180 to 200": [7.1, 0.049, 2.5, 0.22, 13.5], "200 to 220": [6.9, 0.045, 2.3, 0.21, 10.7], "220 to 240": [5.5, 0.03, 1.2, 0.16, 7.8], "240 to 260": [4.8, 0.022, 0.7, 0.12, 6.6], "260 to 280": [4.1, 0.018, 0.5, 0.09, 4.7], "280 to 300": [2.8, 0.012, 0.2, 0.07, 3.5], "300 to 320": [0.6, 0.002, 0.0, 0.03, 0.9]}}, "dielectric_response": {"method": "Perturbation theory in r²SCAN+rVV10 by our DFT code, on one shifted k-point, with the ions' part from the harmonic modes at Γ. One soft mode can dominate that part in a cell, so these are medians over cells 1, 2, 4, 5 and 6.", "known_error": "These weren't checked against measurements, and defect levels in a quenched cell's gap can inflate them. In 99 chalcogenide cells the electronic constant was a median 6% above that of a method in VASP, and the static one 9%. In cells 1, 2, 4, 5 and 6, the program warned that the k-points may be too few for this response.", "electronic_dielectric_constant": 12.0, "static_dielectric_constant": 23.2, "mean_born_charges_e": {"Ge": 2.14, "Se": -2.04, "Te": -1.72}}, "run_times": ["r²SCAN+rVV10 relaxation, perturbation theory with a field and Allen–Feldman sums in our DFT code, 5 runs (100 atoms): 946 to 1,142 s each on 16 vCPUs (AMD EPYC).", "r²SCAN+rVV10 relaxation, perturbation theory and Allen–Feldman sums in our DFT code (100 atoms): 885 s on 16 vCPUs (AMD EPYC)."]}